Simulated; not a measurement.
{"formula": "YbNi2B2C", "space_group": "I4/mmm", "property": "surface energy and work function", "of": {"face": "(1 1 2)", "termination": "B, with YbNi2C at 0.64 Å beneath it as cut"}, "method": {"name": "r²SCAN on a slab", "program": "dft", "known_error": "In our r²SCAN tests, work functions were 0.2 eV too low on average and up to 0.7 (37 faces of 16 crystals), and five elements' mean surface energies within 21% of measurement; compounds' are untested."}, "notes": ["The slab has no spin, so any moment that Ni would take up at the face is left out.", "The surface stress is rough: in our test on one face of a metal, it went from 0.8 to 1.9 N/m with the mesh and the thickness.", "The slab is bare and stoichiometric. A learned potential (PET-OMat) chose its cut and starting positions, from which r²SCAN relaxed it. A reconstruction may have been missed, and no other thickness was tried.", "The values leave out spin–orbit coupling.", "The remaining notes are on the crystal's structure and ground state.", "r²SCAN binds trivalent Yb too weakly, by about 0.6 eV for each Yb atom beyond its usual error, and divalent YbCl₂ by 0.4, in our tests against measurement. It also puts Yb's filled 4f levels too high, which narrows the gap of a compound of divalent Yb or closes it."], "caution": "The crystal's structure or ground state is in some doubt; see the notes after the results.", "structure": {"cell": {"a": 3.496, "c": 10.352}, "sites": [["Yb", "2a", 0, 0, 0], ["Ni", "4d", 0, 0.5, 0.25], ["B", "4e", 0, 0, 0.357], ["C", "2b", 0, 0, 0.5]], "relaxed_in": "r²SCAN", "starting_structure": "a calculated one from the Materials Project", "slab": {"atoms": 30, "thickness_A": 11.2, "surface_cell": {"a": 4.94, "b": 5.74, "gamma": 90.0}}}, "values": {"surface_energy_J_per_m2": 1.72, "work_function_eV": 4.18, "tensile_surface_stress_averaged_over_directions_N_per_m": 1.4, "outer_atoms_move_out_from_slab_middle_A": {"B": -0.2}}, "ground_state": {"method": "r²SCAN", "program": "dft", "energy_above_hull_meV_per_atom": 0, "magnetic_order": "none"}, "notes_on_the_results": {"notes": ["The cut breaks 14.1 Ni–B (2.07 Å), 14.1 Yb–Ni (3.12 Å), 7.1 Ni–Ni (2.47 Å), 7.1 Yb–C (2.47 Å) and 7.1 Yb–Yb (3.50 Å) bonds per nm², besides 14.1 Yb–B (2.88 Å) contacts, for the two new faces together.", "The remaining notes are on the crystal's structure and ground state.", "Spin–orbit coupling takes the ground state's density of states at the Fermi level from 0.45 to 0.76 per eV per atom. So large a change may come from a sharp peak, and is then unreliable."]}, "run_times": {"this_property": ["The learned potential PET-OMat, first guess at the structure, which DFT may not use (6 atoms): 8 s on 4 vCPUs (AMD EPYC).", "The learned potential PET-OMat, screening and relaxations of candidate slabs, 3 runs (at most 112 atoms): from 49 s (1 face) to 5.4 min (12 faces) on 16 vCPUs (AMD EPYC), summing to 7.4 min.", "r²SCAN relaxation in a fixed cell, 4 runs (cell with vacuum): from 18 s (18 atoms, 121 k-points, 5 steps) to 2.0 min (60 atoms, 42 k-points, 5 steps) on 16 vCPUs (AMD EPYC), summing to 4.3 min.", "r²SCAN single point, 5 runs: from 20 s (18 atoms, 256 k-points, cell with vacuum) to 2.3 min (60 atoms, 80 k-points, cell with vacuum) on 16 vCPUs (AMD EPYC), summing to 5.5 min.", "r²SCAN single point, 3 runs (6 atoms): from 39 s (3,328 k-points) to 75 s (3,300 k-points) on 4 vCPUs (AMD EPYC), summing to 3.0 min.", "Together these used 4.8 vCPU-hours.", "These runs were for 4 cuts of its faces together."]}}